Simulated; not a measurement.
{"formula": "Na3Fe(CO3)(PO4)", "space_group": "P2_1/m", "property": "band gap and magnetic moments under pressure", "method": {"name": "r²SCAN+U (U = 2.5 eV on Fe), from cells of slightly less and more volume with the shape and atoms relaxed, at 0 K", "program": "dft", "known_error": "In our tests of r²SCAN on nine mostly stiff crystals without moments, the gap's dE/d ln V was on average 1.0 eV from the measured one and its dE/dP 7 meV per GPa, though a soft crystal's error per GPa can be many times that, and those tests say nothing of a magnet's slopes."}, "notes": ["The remaining notes are on the crystal's structure and ground state.", "In our tests on oxides, the gap in r²SCAN with a U missed measured ones by 0.5 eV on average, and was about as often too wide as too narrow.", "r²SCAN+U can choose the wrong magnetic order, or give one to a crystal that really has none."], "values": {"gap_slope_with_pressure_meV_per_GPa": 27.4, "gap_slope_with_log_volume_eV": -1.92, "least_direct_gap_slope_with_log_volume_eV": -1.92, "log_moment_slope_with_log_volume": 0.01, "hydrostatic_bulk_modulus_GPa": 69.9}, "structure": {"cell": {"a": 5.137, "b": 6.559, "c": 8.983, "beta": 89.43}, "sites": [["Na", "2e", 0.2337, 0.25, 0.4179], ["Na", "4f", 0.2499, 0.5007, 0.7626], ["Fe", "2e", 0.7803, 0.25, 0.853], ["C", "2e", 0.7266, 0.25, 0.5585], ["P", "2e", 0.3001, 0.25, 0.0874], ["O", "2e", 0.1659, 0.25, 0.9361], ["O", "2e", 0.5172, 0.25, 0.6388], ["O", "2e", 0.5987, 0.25, 0.0644], ["O", "2e", 0.7144, 0.25, 0.4159], ["O", "2e", 0.9499, 0.25, 0.6234], ["O", "4f", 0.222, 0.0621, 0.1825]], "relaxed_in": "r²SCAN+U (U = 2.5 eV on Fe)", "starting_structure": "a measured one from the Crystallography Open Database"}, "ground_state": {"method": "r²SCAN+U", "program": "dft", "energy_above_hull_meV_per_atom": 0, "band_gap_eV": 3.48, "magnetic_order": "antiferromagnetic"}, "notes_on_the_results": {"notes": ["With 2% less and more volume (steps of 0.02 in ln V), and the shape and atoms relaxed, in the same magnetic order, the pressure changes by +1.47 and −1.32 GPa, which is a bulk modulus of 69.9 GPa. Each 1% of volume changes a by 0.50%, b by 0.34% and c by 0.17%, and the angles too.", "The r²SCAN+U gap changes by +39 meV when squeezed and by −38 meV when stretched, so dE/d ln V is −1.92 eV and dE/dP is 27.4 meV per GPa.", "The gap stays direct, so the least direct gap has nearly the same slope.", "The integral of the spin density's size, which is 0.31 μB per atom, changes by −0.03% when squeezed and by +0.02% when stretched, so d ln m/d ln V is 0.01."]}, "run_times": {"this_property": ["r²SCAN+U relaxation in a fixed cell, 9 runs (52 atoms, 72 k-points, spin-polarised): from 1.7 min (2 steps) to 5.3 min (7 steps) on 16 vCPUs (AMD EPYC), summing to 35 min.", "r²SCAN+U single point with band energies, 3 runs (52 atoms, 72 k-points, bands at 56 k-points, spin-polarised): 85 s to 2.2 min each on 16 vCPUs (AMD EPYC), summing to 5.3 min.", "Together these used 11 vCPU-hours."]}}